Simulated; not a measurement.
{"formula": "CuNi3O4", "space_group": "Cmmm", "property": "phonon spectrum", "method": {"name": "harmonic phonons by finite displacements in r²SCAN+U", "program": "The DFT code for the forces and phonopy 4.13 for the interpolation, with our own scripts for the force constants and sums", "known_error": "In our tests of r²SCAN on magnetic insulators, mostly with a U, the highest optical frequency at Γ, without any longitudinal shift, was typically 1% from the measured one and at worst 35% (17 crystals), and the entropy, which lacks the spins' part, up to 22% too low (4)."}, "notes": ["The force constants are from frozen waves at 9 distinct wavevectors, on a superlattice that is at least 11 Å across.", "Its magnetic state has less symmetry than its space group, as has any distortion that comes with it, which can split modes, and where it makes two kinds of one named point, the softer is listed.", "The LO–TO splitting is from Born charges and ε∞ found by perturbation theory with PBEsol+U, on the crystal as relaxed in PBEsol+U, with a U of 7 eV on Cu and 6.2 eV on Ni, so the longitudinal modes and the highest frequency are less sure than the rest.", "The optical frequencies at Γ are without the shift of the longitudinal modes.", "The sums over the modes are given whether or not the crystal survives to each temperature, and leave out anharmonicity, thermal expansion and the spins' part.", "An instability between the calculated wavevectors could be missed, as could a weak one to a uniform strain.", "The Debye temperature is that of a Debye spectrum with the same mean frequency, and can lie far from the usual one, which rests on the sound waves.", "The dispersion's lines are in the reciprocal axes of the conventional cell, and run from Γ up to the wave that doubles the primitive cell. A point with * is interpolated, which is least sure for the lowest branches, and can make a real mode imaginary. At ζ = 0 the longitudinal modes have their shift for that direction. The moments make some equivalent directions unlike. Each line is only one of those, and its indices don't say which.", "Wavevectors q are in the reciprocal axes of the conventional cell. After ≡ comes the shortest equivalent one.", "The remaining notes are on the crystal's structure and ground state.", "r²SCAN binds monovalent Cu in oxides too weakly against divalent Cu and the metal, by about 0.1 eV for each Cu atom in our test against measurement. So it makes Cu₂O unstable against CuO and Cu, though the real one is stable.", "r²SCAN+U can choose the wrong magnetic order, or give one to a crystal that really has none."], "caution": "The crystal's structure or ground state is in some doubt; see the notes after the results.", "structure": {"cell": {"a": 5.825, "b": 8.785, "c": 2.901}, "sites": [["Cu", "2a", 0, 0, 0], ["Ni", "2b", 0.5, 0, 0], ["Ni", "4f", 0.25, 0.25, 0.5], ["O", "4h", 0.236, 0, 0.5], ["O", "4i", 0, 0.2718, 0]], "relaxed_in": "r²SCAN+U (U = 2.4 eV on Ni)", "starting_structure": "a calculated one from the Materials Project"}, "values": {"has_imaginary_modes": false, "highest_frequency_cm-1": 559, "optical_frequencies_at_gamma_cm-1": [158, 158, 160, 171, 195, 214, 224, 256, 307, 311, 318, 344, 354, 355, 418, 427, 455, 467, 473, 531, 541], "highest_longitudinal_frequency_at_gamma_cm-1": 558, "frequencies_at_zone_boundary_cm-1": {"q = (1, 0, 0) ≡ (0, 1, 0)": [107, 112, 114, 119, 157, 175, 192, 201, 208, 210, 269, 284, 303, 318, 366, 390, 424, 438, 439, 442, 475, 480, 521, 542], "q = (1/2, 1/2, 0)": [109, 117, 128, 129, 168, 176, 188, 200, 217, 222, 239, 274, 285, 322, 329, 392, 398, 405, 433, 434, 509, 516, 548, 549], "q = (1, 0, 1/2)": [141, 153, 166, 191, 193, 193, 199, 218, 261, 264, 264, 304, 308, 325, 326, 350, 360, 457, 458, 464, 500, 508, 528, 544], "q = (1/2, 1/2, 1/2)": [144, 163, 165, 185, 210, 215, 218, 227, 266, 270, 273, 284, 293, 300, 355, 388, 422, 423, 438, 468, 509, 518, 522, 523], "q = (0, 0, 1/2)": [152, 172, 177, 198, 208, 215, 221, 230, 235, 244, 273, 283, 296, 327, 345, 370, 436, 443, 471, 477, 479, 480, 505, 546]}, "dispersion_cm-1": {"(ζ, 0, 0)": {"ζ = 0": [0, 0, 0, 158, 158, 160, 171, 195, 214, 224, 256, 309, 311, 318, 344, 354, 355, 418, 455, 467, 473, 531, 541, 557], "ζ = 1/4*": [54, 60, 104, 152, 159, 166, 186, 187, 198, 221, 271, 293, 297, 323, 333, 362, 368, 415, 447, 467, 479, 530, 544, 556], "ζ = 1/2*": [103, 118, 142, 144, 154, 164, 189, 194, 210, 229, 251, 261, 296, 321, 329, 382, 393, 405, 434, 455, 499, 525, 538, 552], "ζ = 3/4*": [118, 127, 132, 133, 152, 168, 178, 204, 210, 215, 260, 285, 286, 323, 352, 380, 415, 416, 434, 444, 496, 509, 523, 546], "ζ = 1": [107, 112, 114, 119, 157, 175, 192, 201, 208, 210, 269, 284, 303, 318, 366, 390, 424, 438, 439, 442, 475, 480, 521, 542]}, "(0, ζ, 0)": {"ζ = 0": [0, 0, 0, 158, 160, 167, 171, 195, 214, 247, 256, 307, 318, 339, 354, 355, 403, 418, 427, 455, 467, 531, 541, 545], "ζ = 1/4*": [31, 32, 53, 155, 157, 167, 171, 195, 214, 246, 259, 304, 318, 334, 357, 363, 405, 418, 428, 453, 464, 530, 541, 541], "ζ = 1/2*": [61, 62, 104, 147, 147, 168, 172, 194, 212, 241, 264, 296, 318, 322, 360, 379, 418, 420, 430, 448, 457, 525, 529, 541], "ζ = 3/4*": [88, 90, 132, 133, 146, 174, 176, 193, 211, 229, 268, 287, 309, 318, 364, 388, 422, 434, 441, 445, 449, 506, 523, 542], "ζ = 1": [107, 112, 114, 119, 157, 175, 192, 201, 208, 210, 269, 284, 303, 318, 366, 390, 424, 438, 439, 442, 475, 480, 521, 542]}, "(0, 0, ζ)": {"ζ = 0": [0, 0, 0, 158, 158, 160, 171, 196, 214, 224, 256, 307, 311, 318, 344, 354, 355, 427, 454, 467, 473, 531, 541, 558], "ζ = 1/8*": [52, 59, 105, 159, 165, 172, 183, 202, 216, 222, 269, 298, 303, 335, 340, 361, 379, 422, 455, 468, 470, 527, 535, 558], "ζ = 1/4*": [99, 118, 161, 169, 186, 194, 208, 214, 222, 240, 275, 283, 298, 316, 359, 383, 418, 425, 435, 458, 492, 516, 519, 556], "ζ = 3/8*": [137, 167, 169, 175, 205, 206, 218, 231, 247, 258, 258, 281, 290, 329, 341, 387, 415, 447, 463, 465, 488, 489, 513, 549], "ζ = 1/2": [152, 172, 177, 198, 208, 215, 221, 230, 235, 244, 273, 283, 296, 327, 345, 370, 436, 443, 471, 477, 479, 480, 505, 546]}}, "density_of_states": {"bin_width_cm-1": 40, "percent_of_modes": [0, 1, 2, 9, 14, 11, 11, 9, 5, 4, 9, 8, 9, 7]}, "mean_frequency_cm-1": 314, "mean_frequency_by_element_cm-1": {"Cu": 207, "Ni": 226, "O": 406}, "debye_temperature_of_the_mean_frequency_K": 602, "widest_gap_cm-1": 0, "zero_point_energy_meV_per_atom": 58.3, "vibrational_free_energy_meV_per_atom": {"50 K": 58, "100 K": 57, "200 K": 49, "298 K": 32, "600 K": -56, "1000 K": -230}, "vibrational_entropy_J_per_K_mol_atoms": {"50 K": 0.6, "100 K": 3.8, "200 K": 12.3, "298 K": 19.7, "600 K": 35.3, "1000 K": 47.6}, "isochoric_heat_capacity_J_per_K_mol_atoms": {"50 K": 2.0, "100 K": 8.0, "200 K": 16.5, "298 K": 20.3, "600 K": 23.6, "1000 K": 24.5}, "isochoric_specific_heat_at_298_K_J_per_g_K": 0.535, "mean_on_site_force_constant_N_per_m": {"Cu": 193, "Ni": 201, "O": 166}, "rms_displacement_along_one_axis_at_298_K_Å": {"Cu": 0.067, "Ni": 0.063, "O": 0.072}, "rms_displacement_along_one_axis_at_0_K_Å": {"Cu": 0.039, "Ni": 0.038, "O": 0.054}, "rms_displacement_by_axis_at_298_K_Å": {"Cu": {"a": 0.061, "b": 0.078, "c": 0.061}, "Ni": {"a": 0.06, "b": 0.069, "c": 0.061}, "O": {"a": 0.069, "b": 0.079, "c": 0.069}}}, "ground_state": {"method": "r²SCAN+U", "program": "dft", "energy_above_hull_meV_per_atom": 48, "magnetic_order": "antiferromagnetic", "kind_of_order_is_decided_in_this_method": false}, "notes_on_the_results": {"notes": ["The zone's boundary is listed only where a wave doubles the cell. The softest mode there has 54% of its kinetic energy on Cu, 29% on Ni and 17% on O, and moves the atoms mostly along c. Cu moves furthest.", "The spectrum has no gap wider than 6 cm⁻¹.", "The forces are those of its calculated antiferromagnetic order at 0 K.", "The remaining notes are on the crystal's structure and ground state.", "The magnetic order is undecided, since the lowest states are too close to rank with confidence.", "The gap depends on the order: in r²SCAN+U and on the same k-points, another state, with a net moment of 1.0 μB per formula unit, has a gap that is 0.07 eV narrower.", "The crystal has moments on Cu, which has no U, and in our tests on such compounds the gap in r²SCAN+U was typically a third of HSE06's."]}, "run_times": {"this_property": ["r²SCAN+U single point, 98 runs (spin-polarised): from 33 s (16 atoms, 384 k-points) to 4.4 min (32 atoms, 192 k-points) on 16 vCPUs, summing to 3.1 h.", "PBEsol+U single point, 4 runs (16 atoms, spin-polarised): from 10 s (48 k-points, light settings) to 19 s (4×4×4 k-mesh) on 4 vCPUs (AMD EPYC), summing to 56 s.", "PBEsol+U single point, 2 runs (16 atoms, spin-polarised): 15 s (384 k-points) and 16 s (245 k-points) on 16 vCPUs (AMD EPYC).", "PBEsol+U search for the lowest filling of the orbitals, 2 runs (16 atoms, 16 k-points, spin-polarised, light settings): 5 to 12 s each on 4 vCPUs (AMD EPYC).", "PBEsol+U relaxation (16 atoms, 5×5×5 k-mesh, spin-polarised, 5 steps): 19 s on 16 vCPUs (AMD EPYC).", "PBEsol+U single point with band energies, 3 runs (16 atoms, 245 k-points, spin-polarised): from 14 s (bands at 46 k-points) to 24 s (bands at 240 k-points) on 16 vCPUs (AMD EPYC), summing to 52 s.", "PBEsol+U DFPT permittivity and Born charges with their ground state (16 atoms, 144 k-points, 288-point k-mesh for the field's response in a reduced basis, spin-polarised): 5.5 min on 16 vCPUs (AMD EPYC).", "phonopy, phonon spectrum and thermal properties from given force constants (8 atoms): 4 s on 4 vCPUs (Intel Xeon).", "phonopy, phonon density of states from given force constants (8 atoms): 5 s on 4 vCPUs (Intel Xeon).", "phonopy, phonon dispersion from given force constants (8 atoms): 3 s on 4 vCPUs (Intel Xeon).", "Together these used 52 vCPU-hours."]}}